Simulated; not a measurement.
{"formula": "DyRu2SiC", "space_group": "Cmcm", "property": "surface energy and work function", "of": {"face": "(1 1 2)", "termination": "Ru, with Si at 0.12 Å beneath it as cut"}, "method": {"name": "r²SCAN on a slab", "program": "our DFT code", "known_error": "In our r²SCAN tests, work functions were 0.2 eV too low on average and up to 0.7 (37 faces of 16 crystals), and five elements' mean surface energies within 21% of measurement; compounds' are untested."}, "notes": ["The surface stress is rough: in our test on one face of a metal, it went from 0.8 to 1.9 N/m with the mesh and the thickness.", "The slab is bare and stoichiometric. A learned potential (PET-OMat) chose its cut and starting positions, from which r²SCAN relaxed it. A reconstruction may have been missed, and no other thickness was tried.", "The remaining notes are on the crystal's structure and ground state.", "Dy is calculated as trivalent, with its 4f electrons held in the core, so their moment and levels are left out. Its PAW file is pslibrary's, regenerated with an added f projector that was set by agreement with VASP."], "structure": {"cell": {"a": 3.794, "b": 11.046, "c": 7.105}, "sites": [["Dy", "4c", 0, 0.452, 0.25], ["Ru", "8f", 0, 0.164, 0.0568], ["Si", "4c", 0, 0.7306, 0.25], ["C", "4a", 0, 0, 0]], "relaxed_in": "r²SCAN", "starting_structure": "a calculated one from the Materials Project", "slab": {"atoms": 50, "thickness_A": 12.6, "surface_cell": {"a": 5.84, "b": 10.39, "gamma": 76.3}}}, "values": {"surface_energy_J_per_m2": 1.8, "work_function_eV": 4.15, "tensile_surface_stress_averaged_over_directions_N_per_m": 1.9, "outer_atoms_move_out_from_slab_middle_A": {"Ru": -0.1}}, "ground_state": {"method": "r²SCAN", "program": "our DFT code", "energy_above_hull_meV_per_atom": 0, "magnetic_order_without_4f_moments": "none"}, "notes_on_the_results": {"notes": ["The cut breaks 17.0 Dy–Ru (3.16 to 3.47 Å), 10.2 Ru–Si (2.45 to 2.47 Å), 6.8 Dy–C (2.65 Å), 6.8 Ru–Ru (2.75 to 2.80 Å), 3.4 Dy–Dy (3.71 Å) and 3.4 Dy–Si (3.10 Å) bonds per nm², for the two new faces together."]}, "run_times": {"this_property": ["The learned potential PET-OMat, first guess at the structure, which DFT may not use (10 atoms): 13 s on 4 vCPUs (AMD EPYC).", "The learned potential PET-OMat, screening and relaxations of candidate slabs, 3 runs (at most 112 atoms): from 32 s (1 face) to 5.4 min (15 faces) on 16 vCPUs (AMD EPYC), summing to 6.8 min.", "Our DFT code, r²SCAN relaxation in a fixed cell (50 atoms, 28 k-points, cell with vacuum, 6 steps): 5 s on one H100 GPU.", "Our DFT code, r²SCAN relaxation in a fixed cell (40 atoms, 35 k-points, cell with vacuum, 7 steps): 97 s on 16 vCPUs (AMD EPYC).", "Our DFT code, r²SCAN single point (50 atoms, 60 k-points, cell with vacuum): 61 s on 16 vCPUs (AMD EPYC).", "Our DFT code, r²SCAN single point, 3 runs: from 80 s (20 atoms, 800 k-points) to 4.8 min (40 atoms, 80 k-points, cell with vacuum) on 4 vCPUs, summing to 9.3 min.", "Our DFT code, r²SCAN relaxation in a fixed cell, 2 runs (cell with vacuum, 5 steps): 44 s (20 atoms, 100 k-points) and 45 s (60 atoms, 24 k-points) on 16 vCPUs.", "Our DFT code, r²SCAN single point, 4 runs: from 11 s (10 atoms, 2,250 k-points) to 2.2 min (60 atoms, 40 k-points, cell with vacuum) on 16 vCPUs, summing to 4.1 min.", "Together these used 4.6 vCPU-hours and 5 s of an H100.", "These runs were for 4 cuts of its faces together."]}}